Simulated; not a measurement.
{"formula": "MgHgSi2P4", "space_group": "I-4", "property": "Bader charges", "method": {"name": "r²SCAN, with Bader's analysis of the density", "program": "our DFT code", "known_error": "In our tests on over 100 crystals, our DFT code's and VASP's mean charges of an element differed by 0.01 e in the median, and by about 0.3 e at most, in perchlorates, where our DFT code's match a calculation with all the electrons."}, "notes": ["A Bader charge is not an oxidation state: in a salt it's usually smaller, and in an alloy it also counts how the atoms share the space.", "Our own script averages the atoms' charges, and gives any maximum of the density on a bond between two like atoms of a non-metal or metalloid to those atoms.", "The values leave out spin–orbit coupling.", "The remaining notes are on the crystal's structure and ground state.", "The gap in r²SCAN is typically 20 to 30% too narrow, by our tests."], "structure": {"cell": {"a": 5.674, "c": 10.428}, "sites": [["Mg", "2a", 0, 0, 0], ["Hg", "2c", 0, 0.5, 0.25], ["Si", "2b", 0, 0, 0.5], ["Si", "2d", 0, 0.5, 0.75], ["P", "8g", 0.2064, 0.2533, 0.6231]], "relaxed_in": "r²SCAN", "starting_structure": "a calculated one from the Open Quantum Materials Database"}, "values": {"mean_charges_e": {"Mg": 1.62, "Hg": 0.21, "Si": 2.13, "P": -1.52}, "mean_basin_volumes_Å3": {"Mg": 6.7, "Hg": 25.1, "Si": 8.8, "P": 29.6}}, "ground_state": {"method": "r²SCAN", "program": "our DFT code", "energy_above_hull_meV_per_atom": 0, "magnetic_order": "none"}, "run_times": {"this_property": ["Our DFT code, r²SCAN single point with Bader charges (8 atoms, 245 k-points): 20 s on 4 vCPUs (AMD EPYC)."]}}